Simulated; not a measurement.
{"formula": "BaYZn4", "space_group": "P6/mmm", "property": "electric field gradients and quadrupole couplings", "method": {"name": "r²SCAN", "program": "dft", "known_error": "In our tests on 74 crystals, 83 quadrupole couplings of various elements lay typically 10% from the measured ones, and within 25% four times in five, though small ones can be far off."}, "notes": ["The gradients are for atoms at rest. Vzz is the tensor's principal value of largest size. A coupling is the size of eQVzz/h, for the isotope's tabulated quadrupole moment Q (Stone, IAEA, INDC(NDS)-0833, 2021)."], "caution": "Some of these results are doubtful; see the notes after them.", "values": {"sites": {"Ba": {"Vzz_1e21_V_per_m2": -13.2, "asymmetry": 0.0, "isotope": "137Ba", "quadrupole_coupling_size_MHz": 75.2, "highest_NQR_line_MHz": 37.6}, "Y": {"Vzz_1e21_V_per_m2": 4.01, "asymmetry": 0.0}, "Zn": {"Vzz_1e21_V_per_m2": 6.01, "asymmetry": 0.0, "Vzz_axis": "along c (towards a neighbouring Zn)", "isotope": "67Zn", "quadrupole_coupling_size_MHz": 17.7, "highest_NQR_line_MHz": 5.32}}}, "structure": {"cell": {"a": 4.569, "c": 7.928}, "sites": [["Ba", "1a", 0, 0, 0], ["Y", "1b", 0, 0, 0.5], ["Zn", "4h", "1/3", "2/3", 0.3172]], "relaxed_in": "r²SCAN", "starting_structure": "a guess, made by putting other elements into another crystal's structure, and relaxing or resizing it with learned potentials"}, "ground_state": {"method": "r²SCAN", "program": "dft", "energy_above_hull_meV_per_atom": 0, "magnetic_order": "none"}, "notes_on_the_results": {"notes": ["At Ba and Y, a coarser mesh of k-points may change the gradient by up to a quarter, or by 0.04 × 10²¹ V/m² where it is small."]}, "run_times": {"this_property": ["r²SCAN single point with electric field gradients (6 atoms, 3,564 k-points): 11 s on 16 vCPUs (AMD EPYC).", "r²SCAN single point with electric field gradients (6 atoms, 1,568 k-points): 16 s on 4 vCPUs (AMD EPYC).", "Together these used 4.0 vCPU-minutes."]}}